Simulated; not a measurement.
{"formula": "Mn2AuC", "space_group": "R-3m", "property": "magnetic ground state among collinear orders", "method": {"name": "r²SCAN", "program": "dft", "known_error": "On metals of V to Ni other than oxides and halides in our tests, it told rightly whether a magnet has a net moment or is an antiferromagnet in 82 of 96, made strong magnets' net moments 14% too large on average, and gave moments to 13 of 22 that have no magnetic order. Its competing phases and elements may have used any of our builds. Put on one zero, their energies agreed within 0.13 meV per atom in nine of ten, but about one magnetic run in fifty ended in another state."}, "notes": ["The moments are spins alone, and a site's is that within a sphere whose radius is about 0.4 of its atom's shortest bond.", "The values with spin–orbit coupling rest on a further run, with no atom moved and the spins started along c. All the others leave it out.", "Plain r²SCAN's moments in the antiferromagnetic metals that we tested were about right where the measured ones are large, but 1 to 2 μB too high where those are about 2 μB or less. Plain r²SCAN also gives moments, small or large, to many metals that have no magnetic order."], "caution": "Some of these results are doubtful; see the notes after them.", "structure": {"cell": {"a": 2.947, "c": 19.571}, "sites": [["Mn", "6c", 0, 0, 0.2209], ["Au", "3a", 0, 0, 0], ["C", "3b", 0, 0, 0.5]], "relaxed_in": "r²SCAN", "starting_structure": "a calculated one from the Alexandria database"}, "values": {"magnetic_order": "antiferromagnetic", "kind_of_order_is_decided_in_this_method": true, "net_moment_μB_per_formula_unit": 0.0, "site_moments_μB": {"Mn": [2.74, -2.74], "C": [0.32, -0.32]}, "with_spin_orbit": {"sizes_of_spin_moments_μB": {"Mn": 2.75, "C": 0.32}}, "without_it_on_the_same_k_points": {"sizes_of_spin_moments_μB": {"Mn": 2.74, "C": 0.32}}, "list_of_orders": [{"order": "the ground state's order (spins opposed in none of the Mn–Mn pairs at 2.73 Å, none at 4.00 Å and all at 4.74 Å)", "energy_meV_per_magnetic_atom": -9.6}, {"order": "parallel spins", "energy_meV_per_magnetic_atom": 0}, {"order": "spins opposed in 2/3 of the Mn–Mn pairs at 2.73 Å, none at 4.00 Å and 1/3 at 4.74 Å", "energy_meV_per_magnetic_atom": 49}, {"order": "spins opposed in 2/3 of the Mn–Mn pairs at 2.73 Å, 1/3 at 4.00 Å and 1/3 at 4.74 Å", "energy_meV_per_magnetic_atom": 55}, {"order": "spins opposed in all of the Mn–Mn pairs at 2.73 Å, all at 4.00 Å and none at 4.74 Å", "energy_meV_per_magnetic_atom": 128}]}, "ground_state": {"method": "r²SCAN", "program": "dft", "energy_above_hull_meV_per_atom": 153}, "notes_on_the_results": {"notes": ["By their coarse meshes of k-points, the list's energies can be several meV off.", "Spins are parallel out to 4.01 Å, and opposed in all of the Mn–Mn pairs at 4.72 Å and in none at 4.98 Å. The spins form (001) layers 2.1 to 4.4 Å apart, two up and two down.", "This is the lowest state found from 15 collinear starts. The list's distances and energies, per Mn, are from rougher runs with fewer k-points, on the structure relaxed from parallel spins. With the two compared states relaxed and with the full k-points, this state lies 12.7 meV per Mn below parallel spins. The list leaves out further states, from +100 up."]}}